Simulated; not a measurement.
{"formula": "Cu3AsS4", "space_group": "Pmn2_1", "property": "spontaneous polarisation and its reversal", "method": {"name": "r²SCAN, with a search for a non-polar structure from which the Berry phase could be followed, at 0 K", "program": "The DFT code, with our own scripts for that search"}, "notes": ["The reference was relaxed with its symmetry held, and is given with its own axes, origin and order of sites.", "The remaining notes are on the crystal's structure and ground state.", "r²SCAN puts Cu's and Ag's filled d levels too high, so such a compound's gap is typically 0.6 to 1.1 eV too narrow, and can close."], "caution": "Some of these results are doubtful; see the notes after them.", "values": {"spontaneous_polarisation_μC_per_cm2": null, "switching_barrier_upper_bound_meV_per_atom": null, "polar_well_depth_upper_bound_meV_per_atom": null, "ideal_switching_field_upper_bound_MV_per_cm": null, "reference_energy_above_the_crystal_meV_per_atom": 175, "reference_structure": {"space_group": "Pmmn", "origin_choice": 2, "cell": {"a": 4.87, "b": 9.253, "c": 5.95}, "sites": [["Cu", "2a", 0.25, 0.25, 0.1716], ["Cu", "4e", 0.25, 0.0007, 0.6691], ["As", "2b", 0.25, 0.75, 0.1718], ["S", "2a", 0.25, 0.25, 0.7598], ["S", "2b", 0.25, 0.75, 0.7816], ["S", "4e", 0.25, 0.0088, 0.266]]}}, "structure": {"cell": {"a": 7.375, "b": 6.408, "c": 6.125}, "sites": [["Cu", "2a", 0, 0.1597, 0], ["Cu", "4b", 0.2493, 0.3284, 0.5047], ["As", "2a", 0, 0.8298, 0.4982], ["S", "2a", 0, 0.1573, 0.372], ["S", "2a", 0, 0.8269, 0.8647], ["S", "4b", 0.2489, 0.6625, 0.3748]], "relaxed_in": "r²SCAN", "starting_structure": "a measured one from the Crystallography Open Database"}, "ground_state": {"method": "r²SCAN", "program": "dft", "energy_above_hull_meV_per_atom": 24, "magnetic_order": "none"}, "notes_on_the_results": {"notes": ["No polarisation or barrier is given. The reference is a non-polar structure halfway to the reversed crystal, but it has no gap, or one under 0.15 eV, in r²SCAN (whose gaps are usually too narrow). Routes that move the atoms far, as a large turn of a group does, or that shear the cell much, as sliding layers do, aren't tried.", "With no path to it, a reference this high says little of how firmly the crystal is polar, and no depth is given for the polar well."], "on_the_method": {"known_error": "In our tests on eight crystals a second program repeated the reference's energy within about 4 meV per atom, but those references all had sound paths to their crystals, and lay less than 200 meV per atom above them."}}, "run_times": {"this_property": ["r²SCAN relaxation, unconverged (16 atoms, 72 k-points, 30 steps): 5.1 min on 16 vCPUs (Intel Xeon).", "r²SCAN relaxation, 2 runs (16 atoms): 39 s (72 k-points, 7 steps) and 70 s (144 k-points, 9 steps) on 16 vCPUs (AMD EPYC).", "r²SCAN single point (16 atoms, 336 k-points): 13 s on 16 vCPUs (AMD EPYC).", "Together these used 1.9 vCPU-hours."]}}